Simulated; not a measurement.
{"formula": "PdCuAu14", "space_group": "P4/mmm", "property": "Bader charges", "method": {"name": "r²SCAN, with Bader's analysis of the density", "program": "our DFT code", "known_error": "In our tests on over 100 crystals, our DFT code's and VASP's mean charges of an element differed by 0.01 e in the median, and by about 0.3 e at most, in perchlorates, where our DFT code's match a calculation with all the electrons."}, "notes": ["Sites are numbered by element in the order of the structure's list, and are given only where an element's atoms differ by 0.05 e or more.", "A Bader charge is not an oxidation state: in a salt it's usually smaller, and in an alloy it also counts how the atoms share the space.", "Our own script averages the atoms' charges, and gives any maximum of the density on a bond between two like atoms of a non-metal or metalloid to those atoms.", "Electrons between the atoms, as in an electride, count as an atom's unless the density has a maximum there.", "The values leave out spin–orbit coupling."], "values": {"mean_charges_e": {"Pd": 0.08, "Cu": 0.45, "Au": -0.04}, "charges_of_unlike_sites_e": {"Au1": -0.01, "Au2": 0.0, "Au3": -0.01, "Au4": -0.07, "Au5": -0.05}, "mean_basin_volumes_Å3": {"Pd": 15.2, "Cu": 11.6, "Au": 17.6}}, "structure": {"cell": {"a": 5.772, "c": 8.183}, "sites": [["Pd", "1a", 0, 0, 0], ["Cu", "1c", 0.5, 0.5, 0], ["Au", "1b", 0, 0, 0.5], ["Au", "1d", 0.5, 0.5, 0.5], ["Au", "2e", 0, 0.5, 0.5], ["Au", "2f", 0, 0.5, 0], ["Au", "8r", 0.2521, 0.2521, 0.2427]], "relaxed_in": "r²SCAN", "starting_structure": "a calculated one from the Alexandria database"}, "ground_state": {"method": "r²SCAN", "program": "our DFT code", "energy_above_hull_meV_per_atom": 6, "magnetic_order": "none"}, "run_times": {"this_property": ["Our DFT code, r²SCAN single point with Bader charges (16 atoms, 768 k-points): 19 s on 16 vCPUs (AMD EPYC)."]}}